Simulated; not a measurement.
{"material": "amorphous Ga₀.₆Pr₀.₄O₀.₉₁N₀.₃₉ on GaN", "family": "amorphous insulators on GaN and silicon carbide", "design": {"channel": "GaN", "host": "Ga", "guest": "Pr", "share": 0.4, "nitrogen": 0.3}, "what": "one periodic stack of amorphous Ga₀.₆Pr₀.₄O₀.₉₁N₀.₃₉ and GaN(0001), with two interfaces", "formula": "Ga150Pr20H18N142O51", "method": "Quenched from the melt with the learned potential PET-MAD, and partly relaxed in r²SCAN (our DFT code) with the channel's inner planes held. The barriers use this stack's line-up, HSE06 edges for the channel, and dielectric-dependent PBE0 edges for the vibrating glass. The channel is two mirrored halves, whose backs are capped with hydrogen and face each other across a gap.", "check_against_measurements": {"summary": "Barriers for holes were compared with 18 photoemission values from three groups, mostly of simple oxides on GaN. A change of insulator within one group's values was 0.63 eV off, against 1.03 eV for predicting no change, but among the metal oxides alone it was hardly better than predicting no change. Barriers for electrons failed the same check (1.6 eV off, no better than no change), and oxynitrides, the interface's own dipole and the other properties are unchecked.", "properties": {"barrier for holes": {"bar": "missed, with an error in a change of 0.63 eV, where 0.5 was allowed and predicting no change gives 1.03", "least_change_taken_as_resolved": "0.65 eV"}}, "failed": {"barrier for electrons": "an error in a change of 1.63 eV, against a bar of 0.50 and 1.60 for predicting no change"}}, "known_limit": "Against 12 measured cases on GaN and SiC, ten of this method's conduction edges were within about 0.8 eV, as often high as low. MgO's was about 3 eV too low, and that of an oxide of Al and Ti 1.5 eV too high. So a change in the barrier for electrons between insulators was no better than predicting none. Where our DFT code holds a lanthanide's 4f shell in the core, it uses pslibrary's PAW files with an added f projector. That projector was set by agreement with VASP, so a repeat in VASP isn't wholly independent.", "caveats": ["The learned potential treated Pr as La. DFT has Pr with its 4f shell in the core, so the edges leave out any 4f levels.", "By our own rule, a cell is partly crystallised if its cations' strongest Bragg peak is over half a perfect crystal's. Glassy ones have 0.15 to 0.4 of it, and some lie between.", "The hybrid's gaps of these glasses can miss those of real films by about 2 eV either way. Silica's is 9.9 eV against a measured 8.9 (Afanas'ev and Stesmans, 2000), and MgO's barriers on GaN are 2.3 eV for holes and 0.1 for electrons, against a measured 1.2 and 2.8 (Supardan and colleagues, 2019)."], "against_photoemission": "This very pair wasn't compared. In the check's Ga₂O₃ on GaN, the insulator's conduction edge over the channel's valence edge is 0.38 eV below one group's measured value, and the barrier for holes is within 0.1 eV of one group's measured value. Nitrogen moves the valence edge, and this design may miss by another amount.", "quench_ps": 14.1, "partly_crystallised": false, "strongest_bragg_peak_of_the_cations": 0.327, "barriers_ev": {"electrons": 0.764, "holes": -0.111}, "r2scan_gap_at_one_k_point_ev": 1.125, "largest_force_left_ev_angstrom": 0.069, "structure_from_learned_potential": {"lattice_angstrom": [[9.567, 5.524, 0.0], [-9.567, 5.524, 0.0], [0.0, 0.0, 47.41]], "sites_fractional": [["Ga", 0.9977, 0.4947, 0.5897], ["Ga", 0.1641, 0.8291, 0.5906], ["Ga", 0.9964, 0.9955, 0.5914], ["Ga", 0.1642, 0.3282, 0.5917], ["Ga", 0.3323, 0.6624, 0.591], ["Ga", 0.3274, 0.1629, 0.5915], ["Ga", 0.4975, 0.494, 0.5894], ["Ga", 0.6623, 0.8281, 0.593], ["Ga", 0.4949, 0.9956, 0.5918], ["Ga", 0.6625, 0.3279, 0.5918], ["Ga", 0.8289, 0.6636, 0.59], ["Ga", 0.8275, 0.1603, 0.5938], ["N", 0.1653, 0.6625, 0.5776], ["N", 0.3299, 0.9959, 0.5776], ["N", 0.1606, 0.1619, 0.578], ["N", 0.3297, 0.4953, 0.5776], ["N", 0.4987, 0.8306, 0.5785], ["N", 0.4969, 0.3271, 0.5775], ["N", 0.6645, 0.6655, 0.5777], ["N", 0.8291, 0.995, 0.5794], ["N", 0.6636, 0.1619, 0.5786], ["N", 0.8296, 0.496, 0.5786], ["N", 0.997, 0.8295, 0.5777], ["N", 0.9943, 0.3255, 0.5788], ["Ga", 0.167, 0.6666, 0.5366], ["Ga", 0.3334, 0.9998, 0.5368], ["Ga", 0.1661, 0.1662, 0.5369], ["Ga", 0.3325, 0.4994, 0.5367], ["Ga", 0.5002, 0.8333, 0.5371], ["Ga", 0.4997, 0.3321, 0.5367], ["Ga", 0.6665, 0.6673, 0.5366], ["Ga", 0.8326, 0.9995, 0.5376], ["Ga", 0.6665, 0.1659, 0.5374], ["Ga", 0.8324, 0.4992, 0.5368], ["Ga", 0.0, 0.8333, 0.5366], ["Ga", 0.999, 0.3314, 0.5372], ["N", 0.0, 0.5, 0.5235], ["N", 0.1667, 0.8333, 0.5235], ["N", 0.0, 0.0, 0.5235], ["N", 0.1667, 0.3333, 0.5235], ["N", 0.3333, 0.6667, 0.5235], ["N", 0.3333, 0.1667, 0.5235], ["N", 0.5, 0.5, 0.5235], ["N", 0.6667, 0.8333, 0.5235], ["N", 0.5, 0.0, 0.5235], ["N", 0.6667, 0.3333, 0.5235], ["N", 0.8333, 0.6667, 0.5235], ["N", 0.8333, 0.1667, 0.5235], ["Ga", 0.0, 0.5, 0.4822], ["Ga", 0.1667, 0.8333, 0.4822], ["Ga", 0.0, 0.0, 0.4822], ["Ga", 0.1667, 0.3333, 0.4822], ["Ga", 0.3333, 0.6667, 0.4822], ["Ga", 0.3333, 0.1667, 0.4822], ["Ga", 0.5, 0.5, 0.4822], ["Ga", 0.6667, 0.8333, 0.4822], ["Ga", 0.5, 0.0, 0.4822], ["Ga", 0.6667, 0.3333, 0.4822], ["Ga", 0.8333, 0.6667, 0.4822], ["Ga", 0.8333, 0.1667, 0.4822], ["N", 0.1667, 0.6667, 0.4687], ["N", 0.3333, 1.0, 0.4687], ["N", 0.1667, 0.1667, 0.4687], ["N", 0.3333, 0.5, 0.4687], ["N", 0.5, 0.8333, 0.4687], ["N", 0.5, 0.3333, 0.4687], ["N", 0.6667, 0.6667, 0.4687], ["N", 0.8333, 1.0, 0.4687], ["N", 0.6667, 0.1667, 0.4687], ["N", 0.8333, 0.5, 0.4687], ["N", 0.0, 0.8333, 0.4687], ["N", 1.0, 0.3333, 0.4687], ["Ga", 0.1667, 0.6667, 0.4275], ["Ga", 0.3333, 1.0, 0.4275], ["Ga", 0.1667, 0.1667, 0.4275], ["Ga", 0.3333, 0.5, 0.4275], ["Ga", 0.5, 0.8333, 0.4275], ["Ga", 0.5, 0.3333, 0.4275], ["Ga", 0.6667, 0.6667, 0.4275], ["Ga", 0.8333, 1.0, 0.4275], ["Ga", 0.6667, 0.1667, 0.4275], ["Ga", 0.8333, 0.5, 0.4275], ["Ga", 0.0, 0.8333, 0.4275], ["Ga", 1.0, 0.3333, 0.4275], ["N", 0.0, 0.5, 0.414], ["N", 0.1667, 0.8333, 0.414], ["N", 0.0, 0.0, 0.414], ["N", 0.1667, 0.3333, 0.414], ["N", 0.3333, 0.6667, 0.414], ["N", 0.3333, 0.1667, 0.414], ["N", 0.5, 0.5, 0.414], ["N", 0.6667, 0.8333, 0.414], ["N", 0.5, 0.0, 0.414], ["N", 0.6667, 0.3333, 0.414], ["N", 0.8333, 0.6667, 0.414], ["N", 0.8333, 0.1667, 0.414], ["Ga", 0.0, 0.5, 0.3727], ["Ga", 0.1667, 0.8333, 0.3727], ["Ga", 0.0, 0.0, 0.3727], ["Ga", 0.1667, 0.3333, 0.3727], ["Ga", 0.3333, 0.6667, 0.3727], ["Ga", 0.3333, 0.1667, 0.3727], ["Ga", 0.5, 0.5, 0.3727], ["Ga", 0.6667, 0.8333, 0.3727], ["Ga", 0.5, 0.0, 0.3727], ["Ga", 0.6667, 0.3333, 0.3727], ["Ga", 0.8333, 0.6667, 0.3727], ["Ga", 0.8333, 0.1667, 0.3727], ["N", 0.1667, 0.6667, 0.3592], ["N", 0.3333, 1.0, 0.3592], ["N", 0.1667, 0.1667, 0.3592], ["N", 0.3333, 0.5, 0.3592], ["N", 0.5, 0.8333, 0.3592], ["N", 0.5, 0.3333, 0.3592], ["N", 0.6667, 0.6667, 0.3592], ["N", 0.8333, 1.0, 0.3592], ["N", 0.6667, 0.1667, 0.3592], ["N", 0.8333, 0.5, 0.3592], ["N", 0.0, 0.8333, 0.3592], ["N", 1.0, 0.3333, 0.3592], ["H", 0.3333, 1.0, 0.3377], ["H", 0.1667, 0.1667, 0.3377], ["H", 0.3333, 0.5, 0.3377], ["H", 0.5, 0.8333, 0.3377], ["H", 0.6667, 0.6667, 0.3377], ["H", 0.6667, 0.1667, 0.3377], ["H", 0.8333, 0.5, 0.3377], ["H", 0.0, 0.8333, 0.3377], ["H", 1.0, 0.3333, 0.3377], ["Ga", 0.0052, 0.5033, 0.002], ["Ga", 0.1785, 0.838, 0.9984], ["Ga", 0.0018, 0.0013, 0.9999], ["Ga", 0.1736, 0.3329, 0.9978], ["Ga", 0.3347, 0.6658, 0.0039], ["Ga", 0.3385, 0.1674, 0.0002], ["Ga", 0.5094, 0.5021, 0.9997], ["Ga", 0.6682, 0.8317, 0.0], ["Ga", 0.5086, 0.0043, 0.9985], ["Ga", 0.6694, 0.3332, 0.0006], ["Ga", 0.8396, 0.6713, 0.0005], ["Ga", 0.8389, 0.1684, 0.0017], ["N", 0.1685, 0.6699, 0.0144], ["N", 0.342, 0.0032, 0.013], ["N", 0.1697, 0.1668, 0.0126], ["N", 0.3379, 0.4972, 0.0137], ["N", 0.5042, 0.8359, 0.0135], ["N", 0.5038, 0.3338, 0.0141], ["N", 0.6726, 0.6691, 0.0137], ["N", 0.8351, 0.9996, 0.0136], ["N", 0.6728, 0.1689, 0.0136], ["N", 0.8365, 0.5019, 0.0137], ["N", 0.009, 0.8378, 0.0123], ["N", 0.0077, 0.3354, 0.013], ["Ga", 0.1665, 0.6677, 0.0554], ["Ga", 0.3346, 0.0003, 0.0544], ["Ga", 0.1672, 0.167, 0.0544], ["Ga", 0.3337, 0.4983, 0.0549], ["Ga", 0.5014, 0.8348, 0.0549], ["Ga", 0.5004, 0.3335, 0.055], ["Ga", 0.6671, 0.6668, 0.0549], ["Ga", 0.8335, 0.9995, 0.055], ["Ga", 0.6669, 0.1667, 0.0549], ["Ga", 0.8332, 0.5001, 0.055], ["Ga", 0.0017, 0.8341, 0.0543], ["Ga", 0.0018, 0.3336, 0.0548], ["N", 0.0, 0.5, 0.0683], ["N", 0.1667, 0.8333, 0.0683], ["N", 0.0, 0.0, 0.0683], ["N", 0.1667, 0.3333, 0.0683], ["N", 0.3333, 0.6667, 0.0683], ["N", 0.3333, 0.1667, 0.0683], ["N", 0.5, 0.5, 0.0683], ["N", 0.6667, 0.8333, 0.0683], ["N", 0.5, 0.0, 0.0683], ["N", 0.6667, 0.3333, 0.0683], ["N", 0.8333, 0.6667, 0.0683], ["N", 0.8333, 0.1667, 0.0683], ["Ga", 0.0, 0.5, 0.1096], ["Ga", 0.1667, 0.8333, 0.1096], ["Ga", 0.0, 0.0, 0.1096], ["Ga", 0.1667, 0.3333, 0.1096], ["Ga", 0.3333, 0.6667, 0.1096], ["Ga", 0.3333, 0.1667, 0.1096], ["Ga", 0.5, 0.5, 0.1096], ["Ga", 0.6667, 0.8333, 0.1096], ["Ga", 0.5, 0.0, 0.1096], ["Ga", 0.6667, 0.3333, 0.1096], ["Ga", 0.8333, 0.6667, 0.1096], ["Ga", 0.8333, 0.1667, 0.1096], ["N", 0.1667, 0.6667, 0.1231], ["N", 0.3333, 1.0, 0.1231], ["N", 0.1667, 0.1667, 0.1231], ["N", 0.3333, 0.5, 0.1231], ["N", 0.5, 0.8333, 0.1231], ["N", 0.5, 0.3333, 0.1231], ["N", 0.6667, 0.6667, 0.1231], ["N", 0.8333, 1.0, 0.1231], ["N", 0.6667, 0.1667, 0.1231], ["N", 0.8333, 0.5, 0.1231], ["N", 0.0, 0.8333, 0.1231], ["N", 1.0, 0.3333, 0.1231], ["Ga", 0.1667, 0.6667, 0.1643], ["Ga", 0.3333, 1.0, 0.1643], ["Ga", 0.1667, 0.1667, 0.1643], ["Ga", 0.3333, 0.5, 0.1643], ["Ga", 0.5, 0.8333, 0.1643], ["Ga", 0.5, 0.3333, 0.1643], ["Ga", 0.6667, 0.6667, 0.1643], ["Ga", 0.8333, 1.0, 0.1643], ["Ga", 0.6667, 0.1667, 0.1643], ["Ga", 0.8333, 0.5, 0.1643], ["Ga", 0.0, 0.8333, 0.1643], ["Ga", 1.0, 0.3333, 0.1643], ["N", 0.0, 0.5, 0.1778], ["N", 0.1667, 0.8333, 0.1778], ["N", 0.0, 0.0, 0.1778], ["N", 0.1667, 0.3333, 0.1778], ["N", 0.3333, 0.6667, 0.1778], ["N", 0.3333, 0.1667, 0.1778], ["N", 0.5, 0.5, 0.1778], ["N", 0.6667, 0.8333, 0.1778], ["N", 0.5, 0.0, 0.1778], ["N", 0.6667, 0.3333, 0.1778], ["N", 0.8333, 0.6667, 0.1778], ["N", 0.8333, 0.1667, 0.1778], ["Ga", 0.0, 0.5, 0.2191], ["Ga", 0.1667, 0.8333, 0.2191], ["Ga", 0.0, 0.0, 0.2191], ["Ga", 0.1667, 0.3333, 0.2191], ["Ga", 0.3333, 0.6667, 0.2191], ["Ga", 0.3333, 0.1667, 0.2191], ["Ga", 0.5, 0.5, 0.2191], ["Ga", 0.6667, 0.8333, 0.2191], ["Ga", 0.5, 0.0, 0.2191], ["Ga", 0.6667, 0.3333, 0.2191], ["Ga", 0.8333, 0.6667, 0.2191], ["Ga", 0.8333, 0.1667, 0.2191], ["N", 0.1667, 0.6667, 0.2326], ["N", 0.3333, 1.0, 0.2326], ["N", 0.1667, 0.1667, 0.2326], ["N", 0.3333, 0.5, 0.2326], ["N", 0.5, 0.8333, 0.2326], ["N", 0.5, 0.3333, 0.2326], ["N", 0.6667, 0.6667, 0.2326], ["N", 0.8333, 1.0, 0.2326], ["N", 0.6667, 0.1667, 0.2326], ["N", 0.8333, 0.5, 0.2326], ["N", 0.0, 0.8333, 0.2326], ["N", 1.0, 0.3333, 0.2326], ["H", 0.3333, 1.0, 0.2541], ["H", 0.1667, 0.1667, 0.2541], ["H", 0.3333, 0.5, 0.2541], ["H", 0.5, 0.8333, 0.2541], ["H", 0.6667, 0.6667, 0.2541], ["H", 0.6667, 0.1667, 0.2541], ["H", 0.8333, 0.5, 0.2541], ["H", 0.0, 0.8333, 0.2541], ["H", 1.0, 0.3333, 0.2541], ["N", 0.3344, 0.6616, 0.6324], ["Pr", 0.6433, 0.4737, 0.6659], ["N", 0.817, 0.1818, 0.8569], ["O", 0.6127, 0.3065, 0.8481], ["O", 0.5077, 0.6461, 0.8155], ["O", 0.9537, 0.2575, 0.7675], ["N", 0.0751, 0.1425, 0.8846], ["O", 0.0066, 0.5018, 0.6294], ["Pr", 0.3868, 0.7686, 0.7845], ["O", 0.1326, 0.6139, 0.7315], ["N", 0.0459, 0.7453, 0.8475], ["O", 0.5401, 0.0153, 0.9597], ["O", 0.6962, 0.5177, 0.7138], ["Ga", 0.352, 0.5129, 0.9504], ["Pr", 0.3636, 0.4483, 0.8837], ["Ga", 0.9179, 0.7869, 0.8289], ["O", 0.551, 0.8708, 0.8538], ["Pr", 0.0321, 0.0079, 0.7214], ["Ga", 0.8699, 0.6774, 0.7057], ["O", 0.1828, 0.031, 0.6837], ["O", 0.9351, 0.3398, 0.9124], ["Pr", 0.4028, 0.818, 0.9329], ["O", 0.4269, 0.623, 0.9173], ["O", 0.1648, 0.3377, 0.6307], ["Ga", 0.8293, 0.8316, 0.6478], ["Ga", 0.3479, 0.2407, 0.7547], ["Ga", 0.3227, 0.8213, 0.6461], ["O", 0.6798, 0.8359, 0.9607], ["O", 0.8341, 0.6689, 0.6306], ["N", 0.7496, 0.9642, 0.9069], ["O", 0.2443, 0.0352, 0.7487], ["Ga", 0.6779, 0.021, 0.8752], ["Ga", 0.5154, 0.1217, 0.781], ["Pr", 0.1413, 0.3999, 0.7345], ["O", 0.3102, 0.071, 0.8721], ["Ga", 0.1697, 0.4964, 0.6447], ["O", 0.0622, 0.211, 0.8252], ["N", 0.9485, 0.5967, 0.6813], ["Pr", 0.7446, 0.0676, 0.732], ["O", 0.4635, 0.5297, 0.6779], ["Ga", 0.0207, 0.3517, 0.9454], ["N", 0.7887, 0.6679, 0.8006], ["Ga", 0.6957, 0.3804, 0.7362], ["O", 0.9377, 0.8661, 0.9099], ["Ga", 0.4929, 0.2048, 0.8778], ["O", 0.0501, 0.9522, 0.8006], ["O", 0.4714, 0.3086, 0.9074], ["Pr", 0.6975, 0.1864, 0.9284], ["Ga", 0.9029, 0.9652, 0.8826], ["O", 0.9891, 0.4917, 0.9619], ["Ga", 0.6241, 0.7507, 0.8458], ["O", 0.288, 0.8071, 0.6848], ["Ga", 0.9923, 0.6576, 0.6445], ["Pr", 0.5711, 0.4658, 0.8099], ["O", 0.8061, 0.1392, 0.6329], ["Ga", 0.8278, 0.4968, 0.949], ["O", 0.3745, 0.3667, 0.8417], ["O", 0.2855, 0.549, 0.7703], ["O", 0.8595, 0.1718, 0.9612], ["N", 0.9518, 0.7655, 0.7394], ["Ga", 0.8812, 0.3561, 0.7846], ["Pr", 0.0036, 0.5178, 0.876], ["O", 0.9574, 0.172, 0.7053], ["O", 0.8592, 0.4691, 0.7592], ["Pr", 0.0515, 0.7626, 0.9257], ["Ga", 0.8409, 0.7819, 0.7691], ["O", 0.5419, 0.0687, 0.8904], ["Ga", 0.7584, 0.2825, 0.8349], ["O", 0.8511, 0.8139, 0.6852], ["O", 0.2516, 0.6684, 0.8269], ["N", 0.1309, 0.4603, 0.6829], ["O", 0.4846, 0.2309, 0.68], ["Pr", 0.6831, 0.6877, 0.9215], ["Ga", 0.1966, 0.9296, 0.7835], ["N", 0.5129, 0.5038, 0.9591], ["O", 0.3469, 0.1798, 0.9609], ["Pr", 0.2324, 0.4441, 0.814], ["O", 0.6433, 0.0232, 0.686], ["Ga", 0.1298, 0.6277, 0.6937], ["N", 0.1785, 0.3404, 0.9547], ["N", 0.6576, 0.8197, 0.6355], ["N", 0.8275, 0.8821, 0.8461], ["O", 0.6505, 0.3147, 0.6311], ["Pr", 0.2238, 0.1273, 0.8319], ["Ga", 0.6468, 0.9838, 0.6487], ["Pr", 0.2794, 0.2954, 0.6717], ["O", 0.213, 0.8486, 0.9599], ["O", 0.7465, 0.2746, 0.7144], ["N", 0.5354, 0.2786, 0.759], ["O", 0.9937, 0.9736, 0.6316], ["Ga", 0.0659, 0.6442, 0.8169], ["O", 0.2579, 0.2691, 0.724], ["Ga", 0.5042, 0.3371, 0.9475], ["O", 0.8516, 0.667, 0.9611], ["Pr", 0.8659, 0.0465, 0.8038], ["Pr", 0.4016, 0.0286, 0.7101], ["N", 0.1564, 0.8198, 0.6316], ["Pr", 0.1672, 0.1189, 0.9276], ["Ga", 0.0098, 0.2391, 0.8631], ["O", 0.7035, 0.1943, 0.7975], ["O", 0.5064, 0.9877, 0.7523], ["N", 0.6671, 0.3366, 0.9598], ["Ga", 0.4885, 0.6401, 0.6465], ["O", 0.1502, 0.4292, 0.8653], ["N", 0.8231, 0.9356, 0.7583], ["Ga", 0.0177, 0.6508, 0.7537], ["O", 0.509, 0.5012, 0.6276], ["O", 0.8553, 0.548, 0.9113], ["Ga", 0.8251, 0.9961, 0.9449], ["O", 0.5928, 0.6203, 0.8739], ["Pr", 0.8751, 0.2897, 0.6742], ["Ga", 0.164, 0.9879, 0.6457], ["O", 0.21, 0.7272, 0.8982], ["N", 0.1417, 0.7384, 0.7827], ["O", 0.3214, 0.6495, 0.9655], ["N", 0.3164, 0.1545, 0.6311], ["N", 0.4861, 0.9903, 0.6334], ["O", 0.3152, 0.298, 0.7885], ["N", 0.937, 0.4421, 0.8206], ["Ga", 0.4819, 0.1594, 0.6436], ["O", 0.988, 0.0088, 0.9602], ["Pr", 0.3193, 0.8671, 0.8562], ["N", 0.3652, 0.0135, 0.8062]]}, "structure_after_r2scan": {"lattice_angstrom": [[9.567, 5.524, 0.0], [-9.567, 5.524, 0.0], [0.0, 0.0, 47.41]], "sites_fractional": [["Ga", 0.9961, 0.497, 0.5905], ["Ga", 0.1623, 0.8317, 0.5916], ["Ga", 0.995, 0.9979, 0.5913], ["Ga", 0.1635, 0.3312, 0.593], ["Ga", 0.3298, 0.6648, 0.592], ["Ga", 0.3257, 0.1655, 0.5922], ["Ga", 0.4969, 0.4964, 0.5894], ["Ga", 0.6601, 0.8299, 0.5929], ["Ga", 0.4924, 0.9975, 0.5926], ["Ga", 0.6612, 0.3289, 0.5923], ["Ga", 0.8272, 0.6653, 0.5903], ["Ga", 0.8268, 0.1625, 0.5936], ["N", 0.1635, 0.665, 0.5781], ["N", 0.328, 0.9981, 0.578], ["N", 0.1594, 0.1652, 0.5783], ["N", 0.3283, 0.4978, 0.5781], ["N", 0.4962, 0.8323, 0.5787], ["N", 0.496, 0.3289, 0.5777], ["N", 0.6639, 0.6678, 0.5774], ["N", 0.8277, 0.9966, 0.5791], ["N", 0.6618, 0.1631, 0.5787], ["N", 0.8281, 0.4974, 0.5789], ["N", 0.9958, 0.8313, 0.5779], ["N", 0.9944, 0.3286, 0.5792], ["Ga", 0.1669, 0.667, 0.537], ["Ga", 0.3331, 1.0, 0.5372], ["Ga", 0.1661, 0.1669, 0.5372], ["Ga", 0.332, 0.4997, 0.5371], ["Ga", 0.4998, 0.8335, 0.5374], ["Ga", 0.4996, 0.3322, 0.5369], ["Ga", 0.6666, 0.6677, 0.5366], ["Ga", 0.8324, 0.9997, 0.5376], ["Ga", 0.666, 0.166, 0.5376], ["Ga", 0.8322, 0.4993, 0.5371], ["Ga", 0.0001, 0.8335, 0.5369], ["Ga", 0.9993, 0.3319, 0.5376], ["N", 0.0, 0.5, 0.5235], ["N", 0.1667, 0.8333, 0.5235], ["N", 0.0, 0.0, 0.5235], ["N", 0.1667, 0.3333, 0.5235], ["N", 0.3333, 0.6667, 0.5235], ["N", 0.3333, 0.1667, 0.5235], ["N", 0.5, 0.5, 0.5235], ["N", 0.6667, 0.8333, 0.5235], ["N", 0.5, 0.0, 0.5235], ["N", 0.6667, 0.3333, 0.5235], ["N", 0.8333, 0.6667, 0.5235], ["N", 0.8333, 0.1667, 0.5235], ["Ga", 0.0, 0.5, 0.4822], ["Ga", 0.1667, 0.8333, 0.4822], ["Ga", 0.0, 0.0, 0.4822], ["Ga", 0.1667, 0.3333, 0.4822], ["Ga", 0.3333, 0.6667, 0.4822], ["Ga", 0.3333, 0.1667, 0.4822], ["Ga", 0.5, 0.5, 0.4822], ["Ga", 0.6667, 0.8333, 0.4822], ["Ga", 0.5, 0.0, 0.4822], ["Ga", 0.6667, 0.3333, 0.4822], ["Ga", 0.8333, 0.6667, 0.4822], ["Ga", 0.8333, 0.1667, 0.4822], ["N", 0.1667, 0.6667, 0.4687], ["N", 0.3333, 1.0, 0.4687], ["N", 0.1667, 0.1667, 0.4687], ["N", 0.3333, 0.5, 0.4687], ["N", 0.5, 0.8333, 0.4687], ["N", 0.5, 0.3333, 0.4687], ["N", 0.6667, 0.6667, 0.4687], ["N", 0.8333, 1.0, 0.4687], ["N", 0.6667, 0.1667, 0.4687], ["N", 0.8333, 0.5, 0.4687], ["N", 0.0, 0.8333, 0.4687], ["N", 1.0, 0.3333, 0.4687], ["Ga", 0.1667, 0.6667, 0.4275], ["Ga", 0.3333, 1.0, 0.4275], ["Ga", 0.1667, 0.1667, 0.4275], ["Ga", 0.3333, 0.5, 0.4275], ["Ga", 0.5, 0.8333, 0.4275], ["Ga", 0.5, 0.3333, 0.4275], ["Ga", 0.6667, 0.6667, 0.4275], ["Ga", 0.8333, 1.0, 0.4275], ["Ga", 0.6667, 0.1667, 0.4275], ["Ga", 0.8333, 0.5, 0.4275], ["Ga", 0.0, 0.8333, 0.4275], ["Ga", 1.0, 0.3333, 0.4275], ["N", 0.0, 0.5, 0.414], ["N", 0.1667, 0.8333, 0.414], ["N", 0.0, 0.0, 0.414], ["N", 0.1667, 0.3333, 0.414], ["N", 0.3333, 0.6667, 0.414], ["N", 0.3333, 0.1667, 0.414], ["N", 0.5, 0.5, 0.414], ["N", 0.6667, 0.8333, 0.414], ["N", 0.5, 0.0, 0.414], ["N", 0.6667, 0.3333, 0.414], ["N", 0.8333, 0.6667, 0.414], ["N", 0.8333, 0.1667, 0.414], ["Ga", 0.0, 0.5, 0.3727], ["Ga", 0.1667, 0.8333, 0.3727], ["Ga", 0.0, 0.0, 0.3727], ["Ga", 0.1667, 0.3333, 0.3727], ["Ga", 0.3333, 0.6667, 0.3727], ["Ga", 0.3333, 0.1667, 0.3727], ["Ga", 0.5, 0.5, 0.3727], ["Ga", 0.6667, 0.8333, 0.3727], ["Ga", 0.5, 0.0, 0.3727], ["Ga", 0.6667, 0.3333, 0.3727], ["Ga", 0.8333, 0.6667, 0.3727], ["Ga", 0.8333, 0.1667, 0.3727], ["N", 0.1667, 0.6667, 0.3592], ["N", 0.3333, 1.0, 0.3592], ["N", 0.1667, 0.1667, 0.3592], ["N", 0.3333, 0.5, 0.3592], ["N", 0.5, 0.8333, 0.3592], ["N", 0.5, 0.3333, 0.3592], ["N", 0.6667, 0.6667, 0.3592], ["N", 0.8333, 1.0, 0.3592], ["N", 0.6667, 0.1667, 0.3592], ["N", 0.8333, 0.5, 0.3592], ["N", 0.0, 0.8333, 0.3592], ["N", 1.0, 0.3333, 0.3592], ["H", 0.3333, 1.0, 0.3377], ["H", 0.1667, 0.1667, 0.3377], ["H", 0.3333, 0.5, 0.3377], ["H", 0.5, 0.8333, 0.3377], ["H", 0.6667, 0.6667, 0.3377], ["H", 0.6667, 0.1667, 0.3377], ["H", 0.8333, 0.5, 0.3377], ["H", 0.0, 0.8333, 0.3377], ["H", 1.0, 0.3333, 0.3377], ["Ga", 0.0043, 0.5041, 0.0018], ["Ga", 0.1768, 0.8377, 0.9981], ["Ga", 0.0042, 0.0033, 0.9998], ["Ga", 0.1728, 0.3344, 0.9972], ["Ga", 0.3351, 0.6689, 0.004], ["Ga", 0.3376, 0.1674, 0.0002], ["Ga", 0.5091, 0.5038, 0.9997], ["Ga", 0.6707, 0.8338, 0.9997], ["Ga", 0.5068, 0.0025, 0.9987], ["Ga", 0.6692, 0.3346, 0.9996], ["Ga", 0.8396, 0.6716, 0.0003], ["Ga", 0.8398, 0.1682, 0.0009], ["N", 0.1677, 0.6705, 0.0146], ["N", 0.3406, 0.0027, 0.0131], ["N", 0.1707, 0.1698, 0.0128], ["N", 0.3373, 0.4987, 0.0135], ["N", 0.5062, 0.8367, 0.0138], ["N", 0.504, 0.3346, 0.0138], ["N", 0.6731, 0.67, 0.0138], ["N", 0.8371, 0.0012, 0.0137], ["N", 0.6733, 0.1697, 0.0131], ["N", 0.8356, 0.502, 0.0138], ["N", 0.0086, 0.8384, 0.0125], ["N", 0.0077, 0.3362, 0.0129], ["Ga", 0.1662, 0.6678, 0.0553], ["Ga", 0.3343, 0.0001, 0.0543], ["Ga", 0.1673, 0.1676, 0.0542], ["Ga", 0.3334, 0.4983, 0.0546], ["Ga", 0.5019, 0.835, 0.0548], ["Ga", 0.5005, 0.3335, 0.0546], ["Ga", 0.6673, 0.667, 0.0547], ["Ga", 0.8337, 0.9998, 0.0547], ["Ga", 0.6671, 0.1671, 0.0544], ["Ga", 0.8329, 0.5, 0.0548], ["Ga", 0.0016, 0.8342, 0.0541], ["Ga", 0.0018, 0.3337, 0.0545], ["N", 0.0, 0.5, 0.0683], ["N", 0.1667, 0.8333, 0.0683], ["N", 0.0, 0.0, 0.0683], ["N", 0.1667, 0.3333, 0.0683], ["N", 0.3333, 0.6667, 0.0683], ["N", 0.3333, 0.1667, 0.0683], ["N", 0.5, 0.5, 0.0683], ["N", 0.6667, 0.8333, 0.0683], ["N", 0.5, 0.0, 0.0683], ["N", 0.6667, 0.3333, 0.0683], ["N", 0.8333, 0.6667, 0.0683], ["N", 0.8333, 0.1667, 0.0683], ["Ga", 0.0, 0.5, 0.1096], ["Ga", 0.1667, 0.8333, 0.1096], ["Ga", 0.0, 0.0, 0.1096], ["Ga", 0.1667, 0.3333, 0.1096], ["Ga", 0.3333, 0.6667, 0.1096], ["Ga", 0.3333, 0.1667, 0.1096], ["Ga", 0.5, 0.5, 0.1096], ["Ga", 0.6667, 0.8333, 0.1096], ["Ga", 0.5, 0.0, 0.1096], ["Ga", 0.6667, 0.3333, 0.1096], ["Ga", 0.8333, 0.6667, 0.1096], ["Ga", 0.8333, 0.1667, 0.1096], ["N", 0.1667, 0.6667, 0.1231], ["N", 0.3333, 1.0, 0.1231], ["N", 0.1667, 0.1667, 0.1231], ["N", 0.3333, 0.5, 0.1231], ["N", 0.5, 0.8333, 0.1231], ["N", 0.5, 0.3333, 0.1231], ["N", 0.6667, 0.6667, 0.1231], ["N", 0.8333, 1.0, 0.1231], ["N", 0.6667, 0.1667, 0.1231], ["N", 0.8333, 0.5, 0.1231], ["N", 0.0, 0.8333, 0.1231], ["N", 1.0, 0.3333, 0.1231], ["Ga", 0.1667, 0.6667, 0.1643], ["Ga", 0.3333, 1.0, 0.1643], ["Ga", 0.1667, 0.1667, 0.1643], ["Ga", 0.3333, 0.5, 0.1643], ["Ga", 0.5, 0.8333, 0.1643], ["Ga", 0.5, 0.3333, 0.1643], ["Ga", 0.6667, 0.6667, 0.1643], ["Ga", 0.8333, 1.0, 0.1643], ["Ga", 0.6667, 0.1667, 0.1643], ["Ga", 0.8333, 0.5, 0.1643], ["Ga", 0.0, 0.8333, 0.1643], ["Ga", 1.0, 0.3333, 0.1643], ["N", 0.0, 0.5, 0.1778], ["N", 0.1667, 0.8333, 0.1778], ["N", 0.0, 0.0, 0.1778], ["N", 0.1667, 0.3333, 0.1778], ["N", 0.3333, 0.6667, 0.1778], ["N", 0.3333, 0.1667, 0.1778], ["N", 0.5, 0.5, 0.1778], ["N", 0.6667, 0.8333, 0.1778], ["N", 0.5, 0.0, 0.1778], ["N", 0.6667, 0.3333, 0.1778], ["N", 0.8333, 0.6667, 0.1778], ["N", 0.8333, 0.1667, 0.1778], ["Ga", 0.0, 0.5, 0.2191], ["Ga", 0.1667, 0.8333, 0.2191], ["Ga", 0.0, 0.0, 0.2191], ["Ga", 0.1667, 0.3333, 0.2191], ["Ga", 0.3333, 0.6667, 0.2191], ["Ga", 0.3333, 0.1667, 0.2191], ["Ga", 0.5, 0.5, 0.2191], ["Ga", 0.6667, 0.8333, 0.2191], ["Ga", 0.5, 0.0, 0.2191], ["Ga", 0.6667, 0.3333, 0.2191], ["Ga", 0.8333, 0.6667, 0.2191], ["Ga", 0.8333, 0.1667, 0.2191], ["N", 0.1667, 0.6667, 0.2326], ["N", 0.3333, 1.0, 0.2326], ["N", 0.1667, 0.1667, 0.2326], ["N", 0.3333, 0.5, 0.2326], ["N", 0.5, 0.8333, 0.2326], ["N", 0.5, 0.3333, 0.2326], ["N", 0.6667, 0.6667, 0.2326], ["N", 0.8333, 1.0, 0.2326], ["N", 0.6667, 0.1667, 0.2326], ["N", 0.8333, 0.5, 0.2326], ["N", 0.0, 0.8333, 0.2326], ["N", 1.0, 0.3333, 0.2326], ["H", 0.3333, 1.0, 0.2541], ["H", 0.1667, 0.1667, 0.2541], ["H", 0.3333, 0.5, 0.2541], ["H", 0.5, 0.8333, 0.2541], ["H", 0.6667, 0.6667, 0.2541], ["H", 0.6667, 0.1667, 0.2541], ["H", 0.8333, 0.5, 0.2541], ["H", 0.0, 0.8333, 0.2541], ["H", 1.0, 0.3333, 0.2541], ["N", 0.3295, 0.6659, 0.6334], ["Pr", 0.6383, 0.4762, 0.6645], ["N", 0.8013, 0.1755, 0.8541], ["O", 0.5996, 0.3132, 0.8523], ["O", 0.488, 0.632, 0.8215], ["O", 0.9093, 0.2498, 0.7678], ["N", 0.0636, 0.1534, 0.8838], ["O", 0.003, 0.5067, 0.6302], ["Pr", 0.3114, 0.7525, 0.7742], ["O", 0.1233, 0.631, 0.7344], ["N", 0.0257, 0.7486, 0.8483], ["O", 0.529, 0.0057, 0.9604], ["O", 0.6786, 0.5192, 0.7125], ["Ga", 0.3516, 0.5225, 0.9507], ["Pr", 0.3469, 0.4548, 0.8852], ["Ga", 0.8991, 0.7945, 0.8297], ["O", 0.5234, 0.8635, 0.8583], ["Pr", 0.0088, 0.0098, 0.7212], ["Ga", 0.8523, 0.6805, 0.7052], ["O", 0.1755, 0.0412, 0.6844], ["O", 0.9189, 0.3491, 0.9133], ["Pr", 0.3818, 0.8196, 0.9312], ["O", 0.4242, 0.6352, 0.9182], ["O", 0.1633, 0.3449, 0.6322], ["Ga", 0.8244, 0.836, 0.647], ["Ga", 0.3318, 0.2516, 0.7555], ["Ga", 0.3187, 0.8262, 0.6478], ["O", 0.6925, 0.8382, 0.961], ["O", 0.8299, 0.6717, 0.6308], ["N", 0.7384, 0.9797, 0.9077], ["O", 0.2115, 0.0409, 0.7503], ["Ga", 0.6622, 0.0242, 0.875], ["Ga", 0.4859, 0.1162, 0.7802], ["Pr", 0.1007, 0.389, 0.7352], ["O", 0.2909, 0.0672, 0.8745], ["Ga", 0.1643, 0.5022, 0.6465], ["O", 0.0619, 0.232, 0.8244], ["N", 0.9398, 0.6024, 0.6823], ["Pr", 0.7207, 0.0685, 0.7328], ["O", 0.4592, 0.5325, 0.6774], ["Ga", 0.0145, 0.3517, 0.9445], ["N", 0.7725, 0.6765, 0.8012], ["Ga", 0.6737, 0.3769, 0.7339], ["O", 0.9151, 0.8854, 0.9134], ["Ga", 0.4729, 0.2051, 0.8802], ["O", 0.0299, 0.9674, 0.804], ["O", 0.4399, 0.3083, 0.9087], ["Pr", 0.6902, 0.1721, 0.93], ["Ga", 0.8872, 0.9787, 0.8829], ["O", 0.9849, 0.4896, 0.9624], ["Ga", 0.6077, 0.7531, 0.8487], ["O", 0.2809, 0.815, 0.6864], ["Ga", 0.9881, 0.6619, 0.6455], ["Pr", 0.5658, 0.4687, 0.8155], ["O", 0.8047, 0.1421, 0.6323], ["Ga", 0.8287, 0.4961, 0.9472], ["O", 0.3638, 0.3647, 0.8452], ["O", 0.2524, 0.5272, 0.7696], ["O", 0.864, 0.1698, 0.9609], ["N", 0.9231, 0.7679, 0.739], ["Ga", 0.8489, 0.3575, 0.7857], ["Pr", 0.9923, 0.5329, 0.8763], ["O", 0.9437, 0.1752, 0.7067], ["O", 0.8298, 0.4694, 0.7592], ["Pr", 0.0393, 0.7815, 0.9258], ["Ga", 0.8118, 0.7834, 0.7687], ["O", 0.5313, 0.077, 0.8923], ["Ga", 0.738, 0.2842, 0.8364], ["O", 0.8442, 0.8222, 0.6844], ["O", 0.23, 0.6754, 0.8227], ["N", 0.1235, 0.4676, 0.6847], ["O", 0.477, 0.2395, 0.6803], ["Pr", 0.6715, 0.6842, 0.9221], ["Ga", 0.1649, 0.9387, 0.785], ["N", 0.5095, 0.5065, 0.9594], ["O", 0.3434, 0.1799, 0.9613], ["Pr", 0.2442, 0.4652, 0.8156], ["O", 0.6559, 0.0358, 0.685], ["Ga", 0.1222, 0.6361, 0.6956], ["N", 0.1778, 0.3475, 0.9538], ["N", 0.653, 0.8228, 0.6349], ["N", 0.8077, 0.8878, 0.8475], ["O", 0.6474, 0.3145, 0.6317], ["Pr", 0.2122, 0.1372, 0.8345], ["Ga", 0.6452, 0.9878, 0.6482], ["Pr", 0.2723, 0.3032, 0.6741], ["O", 0.2041, 0.8438, 0.9596], ["O", 0.7457, 0.2854, 0.7136], ["N", 0.5003, 0.2466, 0.7504], ["O", 0.9901, 0.9777, 0.6312], ["Ga", 0.0364, 0.6449, 0.8171], ["O", 0.2331, 0.2753, 0.7258], ["Ga", 0.4988, 0.3383, 0.9477], ["O", 0.852, 0.6658, 0.9612], ["Pr", 0.8636, 0.0556, 0.8043], ["Pr", 0.374, 0.0465, 0.7125], ["N", 0.1529, 0.8248, 0.6326], ["Pr", 0.1704, 0.138, 0.9262], ["Ga", 0.0002, 0.2512, 0.8613], ["O", 0.6667, 0.211, 0.7986], ["O", 0.4785, 0.9778, 0.7523], ["N", 0.6645, 0.3394, 0.9587], ["Ga", 0.4843, 0.6439, 0.6465], ["O", 0.1401, 0.4418, 0.8661], ["N", 0.8106, 0.9459, 0.7583], ["Ga", 0.9825, 0.6509, 0.7536], ["O", 0.5108, 0.5098, 0.6273], ["O", 0.8511, 0.568, 0.9111], ["Ga", 0.8352, 0.9907, 0.9429], ["O", 0.5841, 0.6193, 0.8758], ["Pr", 0.8652, 0.2865, 0.6744], ["Ga", 0.1596, 0.9942, 0.6464], ["O", 0.1906, 0.7361, 0.8979], ["N", 0.0966, 0.745, 0.7833], ["O", 0.3218, 0.6578, 0.966], ["N", 0.3128, 0.1592, 0.6317], ["N", 0.482, 0.9932, 0.6341], ["O", 0.337, 0.3164, 0.7911], ["N", 0.9087, 0.4457, 0.8215], ["Ga", 0.4765, 0.1618, 0.6445], ["O", 0.0025, 0.0161, 0.9605], ["Pr", 0.3035, 0.8706, 0.8531], ["N", 0.3373, 0.0159, 0.8065]]}, "definitions": "The barrier for holes is the channel's valence edge less the insulator's, and that for electrons is the insulator's conduction edge less the channel's. By our own rule, the glass's valence edge passes over one filled level for every 20 anions, which in oxides usually puts it 0.2 to 0.7 eV under the highest, and with nitrogen can put it further. Its conduction edge passes over up to as many empty levels that are spread over fewer than ten atoms.", "run_times": ["r²SCAN and HSE06 on the channel's crystal in our DFT code (4 atoms): 11 s on 16 vCPUs (Intel Xeon).", "melt, quench and vibrations of the glass with PET-MAD, 6 runs (115 atoms): 2,279 to 2,431 s each on 4 vCPUs (AMD EPYC).", "r²SCAN relaxation of the glass in our DFT code, 6 runs (115 atoms): 299 to 989 s each on 16 vCPUs (AMD EPYC, Intel Xeon).", "levels of the glass in our DFT code, once with HSE06 and twice with dielectric-dependent PBE0, 6 runs (115 atoms): 320 to 1,504 s each on 16 vCPUs (AMD EPYC, Intel Xeon).", "melt and quench of the insulator on the channel with PET-MAD, 10 runs (291 atoms): 969 to 2,216 s each on 16 vCPUs (AMD EPYC).", "r²SCAN relaxation of the stack in our DFT code, 10 runs (381 atoms): 494 to 2,334 s each on 16 vCPUs (AMD EPYC, Intel Xeon)."]}